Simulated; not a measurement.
{"formula": "NaAl(CO3)(OH)2", "space_group": "Imma", "property": "band gap under pressure", "method": {"name": "r²SCAN, from cells of slightly less and more volume with the shape and atoms relaxed, at 0 K", "program": "dft", "known_error": "In our tests of r²SCAN on nine mostly stiff crystals without moments, the gap's dE/d ln V was on average 1.0 eV from the measured one and its dE/dP 7 meV per GPa, though a soft crystal's error per GPa can be many times that."}, "notes": ["The remaining notes are on the crystal's structure and ground state.", "The gap in r²SCAN is typically 20 to 30% too narrow, by our tests."], "caution": "Some of these results are doubtful; see the notes after them.", "values": {"gap_slope_with_pressure_meV_per_GPa": 111, "gap_slope_with_log_volume_eV": -6.5, "least_direct_gap_slope_with_log_volume_eV": null, "hydrostatic_bulk_modulus_GPa": 58.5}, "structure": {"cell": {"a": 5.578, "b": 6.729, "c": 10.381}, "sites": [["Na", "4a", 0, 0, 0], ["Al", "4c", 0.25, 0.25, 0.25], ["H", "8h", 0, 0.0503, 0.72], ["C", "4e", 0, 0.25, 0.4982], ["O", "4e", 0, 0.25, 0.6192], ["O", "8h", 0, 0.0676, 0.2246], ["O", "8i", 0.2018, 0.25, 0.4351]], "relaxed_in": "r²SCAN", "starting_structure": "a measured one from the Crystallography Open Database"}, "ground_state": {"method": "r²SCAN", "program": "dft", "energy_above_hull_meV_per_atom": 0, "band_gap_eV": 5.81, "magnetic_order": "none"}, "notes_on_the_results": {"notes": ["With 2% less and more volume (steps of 0.02 in ln V), and the shape and atoms relaxed, the pressure changes by +1.25 and −1.09 GPa, which is a bulk modulus of 58.5 GPa. Each 1% of volume changes a by 0.21%, b by 0.58% and c by 0.21%.", "The r²SCAN gap changes by +131 meV when squeezed and by −129 meV when stretched, so dE/d ln V is −6.50 eV and dE/dP is 111.0 meV per GPa.", "The least direct gap changes by +72 meV when squeezed and by −139 meV when stretched. Those make no single slope. The squeezed side alone gives a dE/d ln V of −3.61 eV and the stretched side −6.93, and neither counts as a result."]}, "run_times": {"this_property": ["r²SCAN relaxation in a fixed cell, 6 runs (20 atoms, 240 k-points): from 8 s (2 steps) to 19 s (6 steps) on 16 vCPUs (AMD EPYC), summing to 82 s.", "r²SCAN single point with band energies, 2 runs (20 atoms, 48 k-points, bands at 48 k-points): 14 to 16 s each on 4 vCPUs (AMD EPYC).", "r²SCAN single point with band energies (20 atoms, 48 k-points, bands at 57 k-points): 7 s on 16 vCPUs (AMD EPYC).", "Together these used 26 vCPU-minutes."]}}